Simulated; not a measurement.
{"step": "Ge• + HCl → Ge–Cl + H", "site": "a dangling bond on Ge, backed by three O", "place": "3.7 Å into the amorphous GeO₂ from interface 2, Ge(001) under GeO₂", "stack": "GeO₂ on Ge(001)", "series": ["a molecule that passivates one dangling bond and frees an H atom (at H104, a dangling bond on Ge, backed by three O) in a stack of GeO₂ on Ge(001), by the molecule", "the step X• + HCl → X–Cl + H (X is the site's own atom), at the dangling bonds in a stack of GeO₂ on Ge(001)"], "model": "The clean cell has 193 atoms and is 11.4 × 11.4 Å in the plane. It repeats 18 Å of Ge and 11 Å of amorphous GeO₂, with no vacuum. In the plane the Ge has r²SCAN's lattice constant (a = 5.677 Å). The film is one small, fully bonded network of about 3.6 g/cm³, which stands in for the glass. The channel's atoms with one, two and three bonds to O number 4, 4 and 0 at interface 1, and 1, 4 and 3 at interface 2. The cell is one of 48 networks that were annealed by switching bonds under a model of springs, with six H atoms on chosen sorts of site. The learned potential PET-MAD relaxed the lowest, and r²SCAN chose among eight for a low energy, a clean gap, a small field in the channel and a usual density. The cell was aged until 47 anneals and pushes with PET-MAD proposed nothing that r²SCAN put 0.01 eV lower. r²SCAN then relaxed its atoms and its period. A real interface has many local structures, and this is only one.", "method": "Plane-wave PAW DFT in our DFT code, with waves that fade out about a cutoff of 510 eV and end at 561, the one k-point (¼, ¼, ¼) and 0.01 eV of Gaussian smearing. A model of springs sketched routes for this step, with its possible partners and the sides from which they meet. A learned potential followed those, and proposed 2 routes. The meta-GGA r²SCAN took a single point at each one's top, and relaxed the ends of each, with all atoms free in a fixed lattice. It ran a climbing-image nudged elastic band of five inner images on 1 of them. The screened hybrid HSE06 then relaxed that route's ends and band again. The values in the double range-separated hybrid HISS and the long-range corrected hybrid LC-ωPBE are single points on HSE06's structures. The values in r²SCAN+rVV10 and the GGA RPBE are single points on r²SCAN's structures. The periodic images of each stage's fitted dipole are removed by this study's own model of layered dielectrics. Every functional's start, top and end were solved with a search for lower electronic states. This is one step at one site of one model, and another mechanism can be lower. The energies have no vibrations, tunnelling or temperature.", "known_errors": "Against 10 measured activation energies of H₂'s reaction with dangling bonds and of the H's loss, with zero-point terms, HSE06 was 0.35 eV off on average (16% of their size). That missed our marks, but beat predicting no change between like cases. The others' mean misses were: HISS 0.36 eV (17%), r²SCAN 0.39 eV (18%). At the Si and Ge of a channel, its barriers counted from H₂ in the gas were on average 0.33 eV too low (21%), and its energies to free an H atom 0.48 eV too high (18%). Some of the measured barriers count from H₂ dissolved in the oxide, which could move that first error by 0.1 eV (6%) either way. Those are all in Si, SiGe, SiC or SiO₂, and no other material's, passivant's or step's energy was checked. In 162 cases drawn at random, a wider search from another seed found a top over 0.1 eV lower in r²SCAN for 11, by up to 1.05 eV (65% of its barrier). In 124 cases, VASP's r²SCAN barrier on the same structures differed by 0.01 eV on average (0.9%). A site alone was relaxed once from the clean stack's structure, with no search for lower forms. ", "notes": ["In HSE06 and r²SCAN the H that is given off ends bonded to Ge14, and not as a free atom.", "In HSE06 and r²SCAN the program warned that an end may lie above its minimum, which would make the barrier from it too low.", "In HSE06 the path passes a well of at least 0.72 eV, so it is more than one step, and only one of its tops was climbed.", "In HSE06 the path dips at least 0.26 eV under its start on that side of the top, so the barrier from that dip is higher.", "In r²SCAN the path passes a well of at least 0.87 eV, so it is more than one step, and only one of its tops was climbed.", "In r²SCAN the path dips at least 0.29 eV under its start on that side of the top, so the barrier from that dip is higher.", "In HSE06, HISS, r²SCAN, r²SCAN+rVV10 and RPBE the end has a hole in the stack's own bands, or on atoms further from the site. Its energy then may depend on this thin cell, so no barrier or reaction energy uses it.", "In LC-ωPBE the end has spin or a change of bonds elsewhere in the stack. Its energy then depends on this thin cell, so no barrier or reaction energy uses it."], "conventions": "The reaction energy is the end's less the start's. Each is this route's own local minimum, with the reactants or the products side by side, and their lowest form can lie well under it. Atoms keep their numbers in the clean stack, but for added ones and the site's own H, which follow those, and z runs across the layers. Each near atom is given in one periodic image, so a bond may cross the cell's edge. An IAO charge is an atom's charge in our DFT code's intrinsic atomic orbitals.", "bonds_in_HSE06": {"broken": ["Ge14–Ge23", "Cl194–H195"], "formed": ["Ge14–H195", "Ge103–Cl194"]}, "barrier_eV": {"HSE06": 1.38, "HISS": 1.42, "LC-ωPBE": 1.49, "r²SCAN": 1.32, "r²SCAN+rVV10": 1.3, "RPBE": 1.64}, "eV over the neutral dangling bond alone and HCl in the gas": {"start": {"HSE06": 0.0, "HISS": -0.07, "LC-ωPBE": -0.03, "r²SCAN": -0.22, "r²SCAN+rVV10": -0.49, "RPBE": 0.39}, "top": {"HSE06": 1.38, "HISS": 1.34, "LC-ωPBE": 1.46, "r²SCAN": 1.1, "r²SCAN+rVV10": 0.81, "RPBE": 2.03}}, "eV over the neutral passivated site alone and a free H atom": {"start": {"HSE06": -1.19, "HISS": -1.02, "LC-ωPBE": -0.95, "r²SCAN": -1.34, "r²SCAN+rVV10": -1.38, "RPBE": -1.58}, "top": {"HSE06": 0.19, "HISS": 0.4, "LC-ωPBE": 0.55, "r²SCAN": -0.02, "r²SCAN+rVV10": -0.08, "RPBE": 0.05}}, "reaction_energy_between_the_separated_parts_eV": {"HSE06": 1.19, "HISS": 0.95, "LC-ωPBE": 0.91, "r²SCAN": 1.12, "r²SCAN+rVV10": 0.89, "RPBE": 1.98}, "agreement_of_the_functionals": {"spread_of_the_barrier": "0.34 eV, or 25% of HSE06's barrier"}, "paths": {"HSE06": {"distance_along_it_angstrom": [0.0, 2.43, 5.37, 7.78, 9.52, 12.1, 13.73], "uncorrected_energy_eV": [0.0, 0.46, 0.36, 0.01, -0.26, 1.38, 0.7], "lengths_angstrom": {"Ge14–Ge23": [2.47, 2.47, 2.47, 2.48, 2.47, 2.57, 3.23], "Ge14–H195": [6.83, 6.51, 5.53, 5.09, 4.11, 1.89, 1.57], "Ge103–Cl194": [5.72, 4.36, 2.15, 2.1, 2.11, 2.09, 2.09], "Cl194–H195": [1.29, 1.29, 2.16, 2.63, 2.38, 4.01, 4.12]}}, "r²SCAN": {"distance_along_it_angstrom": [0.0, 3.0, 5.45, 8.61, 10.02, 13.05, 14.66], "uncorrected_energy_eV": [0.0, 0.59, 0.56, -0.02, -0.29, 1.32, 0.63], "lengths_angstrom": {"Ge14–Ge23": [2.47, 2.47, 2.47, 2.48, 2.48, 2.58, 3.12], "Ge14–H195": [6.84, 6.32, 5.46, 5.07, 4.33, 1.89, 1.57], "Ge103–Cl194": [5.72, 3.89, 2.18, 2.11, 2.11, 2.1, 2.1], "Cl194–H195": [1.3, 1.29, 2.26, 2.62, 2.7, 3.97, 4.13]}}}, "hydrogen's_vibrations_in_r²SCAN": {"moving_atoms_with_all_others_held": ["H195"], "harmonic_modes_per_cm": {"start": [409, 489, 2694], "top": ["1082i", 648, 892], "end": [543, 671, 1868]}, "zero_point_energy_to_add_eV": {"barrier": {"H": -0.127, "D": -0.09}, "reverse_barrier": {"H": -0.096, "D": -0.068}, "reaction_energy": {"H": -0.032, "D": -0.022}}}, "electrons_in_HSE06": {"gap of Ge, eV": 0.67, "start": {"iao_charges": {"Cl194": -0.2, "H195": 0.24, "Ge103": 1.24}, "hirshfeld_spins": {"Ge103": 0.56, "O177": 0.12, "O152": 0.12, "O142": 0.11}, "localised orbitals over the valence edge of Ge": [{"eV": -3.29, "spin": "down", "filling": 1.0, "largest_shares": {"Cl194": 0.25}}, {"eV": -1.43, "spin": "up", "filling": 1.0, "largest_shares": {"Ge103": 0.4, "O177": 0.11, "O152": 0.11, "O142": 0.1}}, {"eV": 1.1, "spin": "down", "filling": 0.0, "largest_shares": {"Ge103": 0.3, "O177": 0.07, "O152": 0.07, "O142": 0.07}}]}, "top": {"iao_charges": {"Cl194": -0.24, "H195": 0.15, "Ge103": 1.5}, "hirshfeld_spins": {"H195": 0.2, "O160": 0.11, "Ge5": 0.09, "Ge14": 0.09}, "localised orbitals over the valence edge of Ge": [{"eV": 0.06, "spin": "up", "filling": 1.0, "largest_shares": {"H195": 0.19, "Ge23": 0.1, "Ge5": 0.07, "O160": 0.07}}]}, "end": {"iao_charges": {"Cl194": -0.23, "H195": -0.04, "Ge103": 1.5}, "hirshfeld_spins": {"Ge23": 0.39}}}, "ends_in_HSE06": {"start": [{"atom": "Cl194", "bonds_angstrom": {"H195": 1.293}}, {"atom": "H195", "bonds_angstrom": {"Cl194": 1.293}}, {"atom": "Ge103", "bonds_angstrom": {"O177": 1.747, "O152": 1.765, "O142": 1.792}, "bond_angles_degrees": [99.7, 104.6, 108.9]}], "end": [{"atom": "Cl194", "bonds_angstrom": {"Ge103": 2.09}}, {"atom": "H195", "bonds_angstrom": {"Ge14": 1.566}}, {"atom": "Ge103", "bonds_angstrom": {"O177": 1.721, "O152": 1.734, "O142": 1.752, "Cl194": 2.09}, "bond_angles_degrees": [107.8, 107.9, 108.2, 110.1, 111.1, 111.7]}]}, "near_atoms_in_HSE06_angstrom": {"start": {"H195": [-3.76, 1.84, -3.59], "O160": [-1.05, 0.91, -1.11], "Ge14": [-0.58, -1.3, 1.58], "Ge5": [-1.97, 0.23, 0.24], "O143": [1.16, -2.19, -1.22], "Ge100": [-0.29, 2.47, -1.43], "Ge8": [0.59, -3.01, 0.25], "Ge22": [0.89, 0.13, 3.01], "Ge9": [2.36, 1.61, 1.68], "O149": [0.69, 2.25, -2.87], "O179": [3.49, -0.08, -1.15], "Cl194": [-4.11, 3.01, -4.0], "Ge1": [4.15, 0.52, 0.37], "O176": [-1.54, 3.6, -1.95], "Ge130": [1.88, -2.67, -2.73], "Ge23": [-1.99, -2.63, 3.1], "Ge123": [-3.72, -1.16, -2.11], "O159": [-3.28, -0.06, -3.4], "O177": [0.86, -2.33, -4.08], "Ge103": [-0.13, -1.04, -4.73], "O180": [4.47, 0.72, -3.67], "O184": [-4.16, 3.75, -0.88], "O142": [-1.74, -1.78, -4.98], "Ge108": [-3.09, -0.69, -5.04], "O157": [-2.65, 0.71, -5.97], "O189": [2.92, 0.19, -5.97], "O152": [0.33, -0.76, -6.41], "O173": [-3.24, -5.45, -2.32], "Ge114": [1.53, 0.32, -7.02], "O105": [5.03, 2.06, -6.09], "H106": [-5.62, 2.48, -5.58], "O155": [-3.78, 2.72, -7.52], "O136": [-4.99, 5.41, -5.72]}, "top, those over 0.1 Å from the start": {"H195": [0.0, 0.0, 0.0], "O160": [-0.84, 0.87, -0.8], "Ge14": [-0.48, -1.18, 1.4], "Ge5": [-2.18, 0.21, 0.29], "O143": [1.06, -2.23, -1.35], "Ge100": [-0.3, 2.55, -1.25], "Ge8": [0.55, -3.04, 0.15], "O149": [0.79, 2.45, -2.6], "O179": [3.52, -0.21, -1.11], "Cl194": [0.05, 0.37, -3.99], "O176": [-1.73, 3.38, -1.81], "Ge23": [-1.93, -2.54, 3.03], "Ge123": [-3.75, -1.22, -2.23], "O159": [-3.12, -0.23, -3.5], "O177": [0.86, -2.61, -4.23], "Ge103": [-0.03, -1.41, -5.08], "O180": [4.43, 0.82, -3.6], "O184": [-4.32, 3.8, -0.92], "O142": [-1.69, -1.91, -5.31], "Ge108": [-3.0, -0.75, -5.15], "O189": [3.06, 0.23, -6.01], "O152": [0.66, -1.1, -6.65], "O173": [-3.25, -5.6, -2.42], "Ge114": [1.7, 0.21, -7.1], "O105": [5.03, 2.2, -5.99], "H106": [-5.79, 2.87, -5.55]}, "end, those over 0.1 Å from the start": {"H195": [0.88, -0.16, 0.13], "O160": [-1.38, 1.23, -1.2], "Ge14": [-0.13, -0.88, 1.07], "Ge5": [-2.05, 0.32, 0.15], "O143": [1.08, -2.33, -1.39], "Ge100": [-0.38, 2.66, -1.37], "Ge8": [0.57, -3.04, 0.15], "O149": [0.8, 2.46, -2.64], "O179": [3.49, -0.17, -1.11], "Cl194": [0.1, 0.3, -3.89], "O176": [-1.47, 3.89, -1.99], "Ge130": [1.9, -2.75, -2.86], "O159": [-3.19, -0.16, -3.46], "O177": [0.89, -2.66, -4.27], "Ge103": [-0.03, -1.43, -5.05], "O180": [4.43, 0.8, -3.6], "O184": [-4.13, 3.63, -0.95], "O142": [-1.71, -1.91, -5.22], "Ge108": [-3.01, -0.74, -5.1], "O189": [3.03, 0.19, -6.0], "O152": [0.58, -1.07, -6.63], "O173": [-3.39, -5.44, -2.3], "Ge114": [1.67, 0.21, -7.08], "O105": [5.05, 2.12, -6.01], "H106": [-5.78, 2.81, -5.58], "O136": [-5.02, 5.33, -5.78]}}, "run_times": ["r²SCAN relaxation in our DFT code (193 atoms): 119 s on 16 vCPUs (AMD EPYC).", "r²SCAN single point with a search for lower states in our DFT code, 6 runs (192 to 194 atoms): 159 to 742 s each on 16 vCPUs (AMD EPYC, Intel Xeon).", "sketches of the reaction's routes from a model of springs: 3 s on 2 vCPUs (Intel Xeon).", "searches for saddles and their ends with a learned potential, and not DFT (194 atoms): 107 s on one shared H100.", "r²SCAN single point in our DFT code, 2 runs (194 atoms): 106 to 252 s each on 16 vCPUs (AMD EPYC, Intel Xeon).", "r²SCAN relaxation of a reaction's end in our DFT code, 8 runs (192 to 194 atoms): 143 to 491 s each on 16 vCPUs (AMD EPYC, AMD EPYC 9755, Intel Xeon).", "r²SCAN elastic band in our DFT code (194 atoms): 4,331 s on 32 vCPUs (AMD EPYC).", "HSE06 relaxation in our DFT code (193 atoms): 317 s on 32 vCPUs (AMD EPYC).", "HSE06 single point with a search for lower states in our DFT code, 2 runs (192 to 193 atoms): 48 to 85 s each on one H200.", "HSE06 relaxation of a reaction's end in our DFT code, 2 runs (194 atoms): 455 to 1,336 s each on 32 vCPUs (AMD EPYC, AMD EPYC 9755).", "HSE06 elastic band in our DFT code (194 atoms): 623 s on one H100.", "HSE06 single point with a search for lower states in our DFT code, 4 runs (193 to 194 atoms): 46 to 96 s each on one H100.", "HSE06 relaxation of a reaction's end in our DFT code (192 atoms): 23 s on one H200.", "HSE06 relaxation of a reaction's end in our DFT code (193 atoms): 18 s on one H100.", "HISS single point with a search for lower states in our DFT code, 4 runs (193 to 194 atoms): 59 to 112 s each on one H100.", "HISS single point with a search for lower states in our DFT code, 2 runs (192 to 193 atoms): 60 to 116 s each on one H200.", "RPBE single point with a search for lower states in our DFT code, 6 runs (192 to 194 atoms): 150 to 1,103 s each on 16 vCPUs (AMD EPYC, Intel Xeon).", "r²SCAN+rVV10 single point with a search for lower states in our DFT code, 6 runs (192 to 194 atoms): 178 to 791 s each on 16 vCPUs (AMD EPYC, Intel Xeon).", "LC-ωPBE single point with a search for lower states in our DFT code, 4 runs (193 to 194 atoms): 82 to 182 s each on one H100.", "LC-ωPBE single point with a search for lower states in our DFT code, 2 runs (192 to 193 atoms): 115 to 174 s each on one H200.", "r²SCAN displacements of hydrogen in our DFT code, 3 runs (194 atoms): 926 to 1,318 s each on 16 vCPUs (AMD EPYC 9755, Intel Xeon)."]}